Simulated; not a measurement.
{"formula": "BaBS3", "space_group": "P1", "property": "relaxed structure and formation energy", "method": {"name": "r²SCAN+rVV10", "program": "dft"}, "notes": ["The hull is built from a list of measured and predicted phases of these elements, in the same method. Most of those were relaxed by a learned potential and then loosely by DFT, which in a few left the potential's cell as it was.", "A label such as Ba1 counts that element's sites, in the structure's order.", "The formation energy is relative to bcc Ba, α-rhombohedral B and orthorhombic S₈.", "The gap in r²SCAN+rVV10 is typically 20 to 30% too narrow, by our tests."], "caution": "Some of these results are doubtful; see the notes after them.", "structure": {"cell": {"a": 6.174, "b": 6.401, "c": 7.58, "alpha": 88.75, "beta": 77.74, "gamma": 59.67}, "sites": [["Ba", "1a", 0, 0, 0], ["Ba", "1a", 0.0525, 0.5237, 0.549], ["B", "1a", 0.4355, 0.2077, 0.843], ["B", "1a", 0.5421, 0.7387, 0.2769], ["S", "1a", -0.0173, 0.0693, 0.573], ["S", "1a", 0.112, 0.4404, 0.9519], ["S", "1a", 0.4647, 0.5396, 0.2138], ["S", "1a", 0.5771, 0.8927, 0.8614], ["S", "1a", 0.608, 0.3392, 0.6987], ["S", "1a", 0.6141, 0.9341, 0.3537]], "relaxed_in": "r²SCAN+rVV10", "before_relaxation": {"source": "a calculated one from the Alexandria database", "space_group": "P1", "cell": {"a": 6.171, "b": 6.368, "c": 8.684, "alpha": 86.64, "beta": 73, "gamma": 63.19}, "sites": [["Ba", "1a", 0, 0, 0], ["Ba", "1a", 0.0618, 0.5457, 0.5937], ["B", "1a", 0.4658, 0.199, 0.8514], ["B", "1a", 0.6171, 0.6527, 0.2961], ["S", "1a", 0.0441, 0.0533, 0.6161], ["S", "1a", 0.1464, 0.4321, 0.9343], ["S", "1a", 0.5046, 0.4789, 0.2457], ["S", "1a", 0.5832, 0.8967, 0.8944], ["S", "1a", 0.666, 0.3113, 0.7066], ["S", "1a", 0.7147, 0.8344, 0.3535]]}}, "values": {"formation_energy_eV_per_atom": -1.243, "energy_above_hull_meV_per_atom": 97, "cohesive_energy_eV_per_atom": 4.79, "band_gap_eV": 2.6, "gap_is_direct": false, "least_direct_gap_eV": 2.77, "density_g_per_cm3": 3.23, "volume_Å3_per_atom": 25.14, "magnetic_order": "none", "dimensions_of_bonding": 3, "is_polar": true, "nearest_neighbours_Å": {"B–S": 1.68, "S–S": 2.08, "Ba–S": 3.14}, "neighbours": {"Ba1": "9 S at 3.20 to 3.57 Å [2 more S at 4.24 to 4.35 Å]", "Ba2": "9 S at 3.14 to 3.65 Å", "B1": "3 S (1 at 1.76, 1 at 1.80 and 1 at 1.85 Å)", "B2": "2 S at 1.68 Å (176° apart)", "S1": "1 S at 2.08 Å and 3 Ba (1 at 3.14, 1 at 3.27 and 1 at 3.30 Å)", "S2, S3, S4 and S6": "1 B at 1.68 to 1.80 Å and 3 Ba at 3.16 to 3.65 Å", "S5": "1 B at 1.85 Å, 1 S at 2.08 Å (B–S–S 111°) and 3 Ba (1 at 3.46, 1 at 3.48 and 1 at 3.55 Å)"}, "shortest_distances_of_other_pairs_Å": {"Ba–B": 3.44}, "lowest_mixture_of_other_formulas": [{"formula": "Ba7B4S13", "space_group": "C2/c", "share_of_atoms": 0.48, "formation_energy_eV_per_atom": -1.761, "structure_is_from": "the Materials Project"}, {"formula": "BaB2S6", "space_group": "Cmce", "share_of_atoms": 0.45, "formation_energy_eV_per_atom": -0.917, "structure_is_by_analogy": true}, {"formula": "BaB2S4", "space_group": "Cc", "share_of_atoms": 0.07, "formation_energy_eV_per_atom": -1.165, "structure_is_from": "the Materials Project"}], "energy_above_that_mixture_meV_per_atom": 97}, "notes_on_the_results": {"notes": ["DFT reaches this structure both by itself and after a learned potential has taken the relaxation's first steps. No distortion of lower symmetry was looked for, except any that an order of spins or orbitals brings, so the crystal may be unstable against one.", "The crystal's relaxation moved far from the starting structure.", "Through its 9 S, Ba1 shares faces with 2 Ba, edges with 2 Ba and 2 B, and corners with 8 Ba and 4 B. Through its 9 S, Ba2 shares faces with 2 Ba, edges with 2 Ba and 1 B, and corners with 8 Ba and 5 B. Through its 3 S, B1 shares edges with 3 Ba, and corners with 3 Ba. Through its 2 S, B2 shares corners with 6 Ba.", "Another structure of this formula, one from Alexandria in space group P1 too but with its atoms arranged differently, lies 42 meV per atom below the crystal. That structure has a formation energy of −1.285 eV per atom and 25.0 Å³ per atom, and is listed with 10 atoms in its primitive cell. On its own mesh of k-points, that structure's gap is 1.9 eV in r²SCAN+rVV10.", "No moments survive from a start with parallel spins.", "The band gap is indirect, from the zone-boundary point k = (0, 0.5, 0) to the zone-boundary point k = (0.5, 0, 0). The least direct gap lies at the zone-boundary point k = (0, 0.5, 0). Here k is in the reciprocal axes of the conventional cell."], "on_the_method": {"known_error": "On compounds with a large volume per atom in our tests, it missed measured formation enthalpies by 0.06 eV per atom and volumes by 1.7% on average. Its competing phases and elements may have used any of our builds. Put on one zero, their energies agreed within 0.13 meV per atom in nine of ten, but about one magnetic run in fifty ended in another state."}}, "run_times": {"relaxation_and_ground_state": ["The learned potential PET-MAD, first guess at the structure, which DFT may not use (10 atoms): 14 s on 4 vCPUs (AMD EPYC).", "r²SCAN+rVV10 single point, 2 runs (10 atoms): 8 s (48 k-points, spin-polarised) and 10 s (168 k-points) on 16 vCPUs (AMD EPYC).", "r²SCAN+rVV10 single point (10 atoms, 32 k-points, spin-polarised): 24 s on 4 vCPUs (AMD EPYC).", "r²SCAN+rVV10 relaxation, 3 runs (10 atoms): from 8 s (36 k-points, 2 steps) to 13 s (24 k-points, 10 steps) on 16 vCPUs (AMD EPYC), summing to 33 s.", "r²SCAN+rVV10 single point with band energies, 2 runs (10 atoms, 48 k-points): 8 s (bands at 45 k-points) and 13 s (bands at 181 k-points) on 16 vCPUs (AMD EPYC).", "r²SCAN+rVV10 single point with band energies (10 atoms, 48 k-points, bands at 15 k-points): 13 s on 4 vCPUs (AMD EPYC).", "Together these used 23 vCPU-minutes."]}}